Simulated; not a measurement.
{"formula": "Mg2In2Se5", "space_group": "P-3m1", "property": "point defect", "of": {"defect": "Mg vacancy"}, "method": {"name": "r²SCAN+rVV10 supercell at one k-point, searched from several starting structures in PBEsol, corrected for its size, and set against HSE06's band edges", "program": "VASP 6.6.1, with our DFT code for the band edges and the permittivity, and pydefect 0.10.1 for the correction", "known_error": "This sort of defect wasn't checked systematically, but donors' levels deeper than 0.1 eV were 0.4 eV from measured ones on average, and anion vacancies' 0.6 eV, and localised holes were up to 0.8 eV too deep; formation energies were 0.5 eV off for Schottky and Frenkel pairs, nearly all in halides, and a like calculation of neutral oxygen vacancies was 0.8 eV off."}, "notes": ["Charges from +4 to −2 were calculated, in a supercell of 63 atoms whose images lie 10.6 Å apart. There, at one mean-value k-point, away from Γ, VASP relaxed 30 defect structures with PBEsol, and then, with r²SCAN+rVV10, the best at each charge that the defect held. A relaxation stops, often at its first step in the second functional, once it is predicted to gain under 4 meV more in the first or 8 meV in the second, and that gain is counted. One that runs out of steps may have up to 50 meV left. The size correction (after Kumagai and Oba) uses a static permittivity of 9.0 to 13.5 by axis."], "caution": "Some of these results are doubtful; see the notes after them.", "values": {"host_band_gap_eV": 1.45, "stable_charges": [4, 3, 2, 0, -1, -2], "transition_levels": [{"charges": "+4/+3", "above_valence_band_eV": 0.05, "below_conduction_band_eV": 1.39}, {"charges": "+3/+2", "above_valence_band_eV": 0.35, "below_conduction_band_eV": 1.1}, {"charges": "+2/0", "above_valence_band_eV": 0.53, "below_conduction_band_eV": 0.92}, {"charges": "0/-1", "above_valence_band_eV": null, "below_conduction_band_eV": null}, {"charges": "-1/-2", "above_valence_band_eV": 1.01, "below_conduction_band_eV": 0.44, "kind": "hole localised at the defect"}], "formation_energy_with_fermi_level_at_valence_band_top_eV": {"+4": 0.31, "+3": 0.37, "+2": 0.72, "+1": 2.03, "0": 1.77, "-1": 2.46, "-2": 3.47}, "formation_energy_with_fermi_level_in_mid_gap_eV": 1.74, "growth_for_these_energies": {"favours_the_defect": "most", "chemical_potentials_from_elements_at_0_K_eV": {"Mg": -2.88}, "in_equilibrium_with": ["the phases into which the crystal would decompose, in its place", "solid MgSe from the Materials Project", "solid MgSe₂ from the Materials Project"]}, "opposite_growth": {"chemical_potentials_from_elements_at_0_K_eV": {"Mg": -2.08}, "in_equilibrium_with": ["the phases into which the crystal would decompose, in its place", "solid MgSe from the Materials Project", "solid MgIn₂Se₄ from the Materials Project", "solid InSe from the Materials Project"], "adds_to_formation_energy_eV": 0.8}, "unpaired_electrons": {"+4": 0, "+3": 1, "+2": 0, "0": 0, "-1": 1, "-2": 0}, "capture_of_a_carrier": {"charge_before": -1, "captures": "electron", "zero_phonon_line_eV": 0.44, "relaxation_energy_eV": 0.41, "mean_phonon_energy_meV": 26, "huang_rhys_factor": 16.0, "classical_barrier_to_nonradiative_capture_eV": 0.0, "emission_peak_if_radiative_eV": null, "emission_width_at_300_K_eV": null}}, "structure": {"cell": {"a": 4.021, "c": 16.431}, "sites": [["Mg", "2d", "1/3", "2/3", 0.0957], ["In", "2d", "1/3", "2/3", 0.6714], ["Se", "1a", 0, 0, 0], ["Se", "2d", "1/3", "2/3", 0.404], ["Se", "2d", "1/3", "2/3", 0.8233]], "relaxed_in": "r²SCAN+rVV10", "starting_structure": "a calculated one, made by putting other elements into a structure from the Materials Project or the Crystallography Open Database and relaxing it with the learned potential PET-OMat"}, "ground_state": {"method": "r²SCAN+rVV10", "program": "our DFT code", "energy_above_hull_meV_per_atom": 11, "magnetic_order": "none"}, "notes_on_the_results": {"notes": ["Aligned by the mean electrostatic potential, HSE06's valence-band top lies 0.27 eV below r²SCAN+rVV10's, and its conduction-band bottom 0.13 eV above r²SCAN+rVV10's, whose gap is 1.05 eV with the supercell's settings. Unless it is said below, a deep level stays put while those edges move, so its depth changes by that edge's shift.", "The level (+2/0) takes more than one electron at once (negative U), and there the charge +1 lies 0.78 eV higher. The level (0/−1) isn't settled, since if the localised hole comes out too deep, it comes out too near the valence band. The crossing (0/−2) doesn't depend on that, and lies 0.85 eV above the valence-band top. At the level (−1/−2) the hole is localised on a single Se (one with 1 In and 2 Mg neighbours). Its energy is taken from the orbital that it empties, in the distorted cell with that orbital filled, since r²SCAN would spread it out, and moves with the valence-band top from r²SCAN to HSE06.", "At a charge of −2, its 6 nearest Se (at first 2.68 to 2.80 Å away) move by up to 0.1 Å outwards and 0.1 Å inwards. At a charge of 0, one In atom nearby moves 3.2 Å towards the site, and then has 4 Se at 2.54 to 2.72 Å, and two Se have formed a bond of 2.42 Å. At a charge of +2, one Se atom nearby moves 2.4 Å, into the empty site, and then has 4 Se at 2.58 to 2.83 Å. At a charge of +3, with one unpaired electron and 88% of the atoms' spin on two Se, one Se atom nearby moves 2.7 Å, into the empty site, and then has 5 Se at 2.64 to 2.92 Å. At a charge of +4, one Se atom nearby moves 3.2 Å, into the empty site, and then has 5 Se at 2.45 to 2.73 Å. At a charge of −1 the defect has the localised hole. 50% of its orbital is on one Se, with 20% on another Se nearby. The first Se's bond to In, of 2.46 Å, lengthens by 0.06 Å, and its 2 bonds to Mg, of 2.63 Å, lengthen by between 0.09 and 0.15 Å.", "These energies put the crystal 11 meV per atom above its competing phases of other formulas, which is within the functional's error, so it is taken as level with them, which narrows the chemical potentials' range or fixes them.", "At a charge of −1 the defect can capture an electron from the conduction-band bottom, which frees 0.44 eV. The atoms then move, by 3.3 amu^½ Å in mass-weighted distance, and give 0.41 eV to phonons, so the emission peaks at 0.02 eV. Of that relaxation, 0.16 eV is the correction for the cell's size, mostly for the ions' polarisation beyond it. The motion and its forces are only those within the cell. By the forces that set off that motion, the phonons' mean energy is 26 meV, and so the Huang–Rhys factor is 16. That makes the band 0.24 eV wide at half its height in the cold, and 0.36 eV at 300 K. The two states' parabolas cross 0.00 eV up, which is the classical barrier to capture without light. Any error in HSE06's gap passes into these energies. Stiff modes rule the phonons' mean energy, so the Huang–Rhys factor is a lower bound. By these energies so much of what the capture frees goes to phonons that it would hardly give light, so its peak and width are only for information. In our tests in GaN, this method's emission peaks were 0.15 to 0.9 eV too low.", "At a charge of +2 at least one starting structure didn't settle, or rearranged the whole cell, and is left out. At a charge of 0 or above, the vacancy's holes can bond the anions around it in many ways. So further starting structures brought those anions together, or moved one towards the empty site. The most promising new structures, if any, were also relaxed in r²SCAN+rVV10, and count where it finds them clearly lower. A still lower one isn't ruled out. That near the valence-band top, and at so high a charge, (+4/+3) may not lie in the gap at all, given the error of the correction for the cell's size.", "These numbers aren't settled, and are only for information. Counted from the valence-band top, the runs put the level (0/−1) at 0.69 eV.", "The level (+4/+3) lies inside r²SCAN's own valence band, and would leave the gap if it moved with that edge to HSE06's. The charge −1 is stable by only 0.16 eV, which is within this method's error, so it may not be stable at all. At a charge of +2, +3 and +4 it has in effect become Se on Mg's site beside a vacancy of Se. No barrier to that change was calculated, so a plain vacancy may persist, with other levels. Only the nearest neighbours are listed, so longer bonds may be left out.", "The remaining notes are on the crystal's structure and ground state.", "At its size, the gap in r²SCAN+rVV10 is typically 20 to 40% too narrow, by our tests, and can be under half the real one."]}, "run_times": {"this_property": ["Our DFT code, r²SCAN single point, 2 runs (9 atoms): 5 s (72 k-points) and 7 s (225 k-points) on 4 vCPUs.", "Our DFT code, r²SCAN single point with band energies, 2 runs (9 atoms, 72 k-points): 6 s (bands at 4 k-points) and 10 s (bands at 59 k-points) on 4 vCPUs.", "Our DFT code, HSE06 single point (9 atoms, 98 k-points): 62 s on 16 vCPUs (Intel Xeon).", "Our DFT code, r²SCAN single point with band energies (9 atoms, 98 k-points, bands at 4 k-points): 7 s on 4 vCPUs (Intel Xeon 6975P-C).", "Our DFT code, r²SCAN DFPT Γ-point phonons, permittivity and Born charges with their ground state (9 atoms, 144 k-points, 288-point k-mesh for the density and further k-points of its own for the field's response): 3.3 min on 4 vCPUs (AMD EPYC 9R45).", "pydefect, finite-size charge corrections, 37 runs: 2 to 5 s each on 4 vCPUs, summing to 1.8 min.", "Its runs, timed or not, include those on the perfect crystal, and any on an element, but not those behind its hull of competing phases."]}}